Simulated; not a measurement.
{"formula": "Rb3Ta2NCl10", "space_group": "I4/mmm", "property": "relaxed structure and formation energy", "method": {"name": "r²SCAN+rVV10", "program": "dft"}, "notes": ["A learned potential took the relaxation's first steps, and DFT finished it. No distortion of lower symmetry was looked for, except any that an order of spins or orbitals brings, so the crystal may be unstable against one.", "The values with spin–orbit coupling rest on a further run, with no atom moved. All the others leave it out.", "The hull is built from a list of measured and predicted phases of these elements, in the same method. Most of those were relaxed by a learned potential and then loosely by DFT, which in a few left the potential's cell as it was.", "In our tests the cohesive energies of 22 transition metals missed by 0.4 eV per atom on average, and a compound carries its elements' errors in proportion.", "A label such as Rb1 counts that element's sites, in the structure's order.", "The formation energy is relative to bcc Rb, bcc Ta, N₂ molecules and Cl₂ molecules.", "Our list of phases has no other structure of this formula, so none was compared.", "The gap of a halide in r²SCAN+rVV10 is typically 25 to 35% too narrow, by our tests."], "values": {"formation_energy_eV_per_atom": -1.945, "energy_above_hull_meV_per_atom": 0, "cohesive_energy_eV_per_atom": 4.26, "band_gap_eV": 3.02, "gap_is_direct": true, "least_direct_gap_eV": 3.02, "density_g_per_cm3": 3.65, "volume_Å3_per_atom": 28.05, "magnetic_order": "none", "formation_energy_with_spin_orbit_eV_per_atom": -1.943, "band_gap_with_spin_orbit_eV": 2.94, "least_direct_gap_with_spin_orbit_eV": 2.94, "dimensions_of_bonding": 3, "is_polar": false, "nearest_neighbours_Å": {"Ta–N": 1.85, "Ta–Cl": 2.39, "Rb–Cl": 3.31}, "neighbours": {"Rb1": "8 Cl at 3.31 Å [RbCl₈ cube]", "Rb2": "12 Cl at 3.52 Å [RbCl₁₂ cuboctahedron]", "Ta": "1 N at 1.85 Å and 5 Cl (4 at 2.39 and 1 at 2.57 Å) [TaNCl₅ octahedron, uneven bonds, angles 85 to 95°]", "N": "2 Ta at 1.85 Å (180° apart)", "Cl1": "1 Ta at 2.57 Å and 4 Rb at 3.52 Å", "Cl2": "1 Ta at 2.39 Å and 3 Rb (1 at 3.31 and 2 at 3.52 Å)"}, "shortest_distances_of_other_pairs_Å": {"Ta–Ta": 3.71}, "lowest_mixture_of_other_formulas": [{"formula": "RbTaCl6", "space_group": "C2/c", "share_of_atoms": 0.7, "formation_energy_eV_per_atom": -1.893, "structure_is_from": "the Materials Project"}, {"formula": "RbCl", "space_group": "Pm-3m", "share_of_atoms": 0.2, "formation_energy_eV_per_atom": -2.282, "structure_is_from": "the Materials Project"}, {"formula": "Ta3N5", "space_group": "Cmcm", "share_of_atoms": 0.1, "formation_energy_eV_per_atom": -1.315, "structure_is_from": "the Materials Project"}], "energy_above_that_mixture_meV_per_atom": -32}, "structure": {"cell": {"a": 7.03, "c": 18.163}, "sites": [["Rb", "2a", 0, 0, 0], ["Rb", "4d", 0, 0.5, 0.25], ["Ta", "4e", 0, 0, 0.3979], ["N", "2b", 0, 0, 0.5], ["Cl", "4e", 0, 0, 0.2563], ["Cl", "16m", 0.2393, 0.2393, 0.3869]], "relaxed_in": "r²SCAN+rVV10", "before_relaxation": {"source": "a calculated one, made by putting other elements into a structure from the Materials Project or the Crystallography Open Database and relaxing it with the learned potential PET-OMat", "space_group": "I4/mmm", "cell": {"a": 7.199, "c": 18.992}, "sites": [["Rb", "2a", 0, 0, 0], ["Rb", "4d", 0, 0.5, 0.25], ["Ta", "4e", 0, 0, 0.4012], ["N", "2b", 0, 0, 0.5], ["Cl", "4e", 0, 0, 0.2638], ["Cl", "16m", 0.2346, 0.2346, 0.3897]]}}, "notes_on_the_results": {"notes": ["Through its 1 N and 5 Cl, Ta shares a corner with 1 Ta (Ta–N–Ta 180°). That count leaves out Rb.", "The RbCl in the mixture lies 5 meV per atom below its usual form, which is in space group Fm-3m (COD 9009736).", "No moments survive from a start with parallel spins.", "The band gap is direct, at the zone-boundary point k = (0, 0, 1). Here k is in the reciprocal axes of the conventional cell."], "on_the_method": {"known_error": "On compounds with a large volume per atom in our tests, it missed measured formation enthalpies by 0.06 eV per atom and volumes by 1.7% on average. Its competing phases and elements may have used any of our builds. Put on one zero, their energies agreed within 0.13 meV per atom in nine of ten, but about one magnetic run in fifty ended in another state."}}, "run_times": {"relaxation_and_ground_state": ["The learned potential PET-MAD, first guess at the structure, which DFT may not use (16 atoms): 19 s on 4 vCPUs (AMD EPYC).", "r²SCAN+rVV10 single point, 3 runs (16 atoms): from 13 s (16 k-points) to 30 s (32 k-points, spin-polarised) on 4 vCPUs (Intel Xeon), summing to 66 s.", "r²SCAN+rVV10 relaxation (16 atoms, 32 k-points, 6 steps): 14 s on 16 vCPUs (Intel Xeon).", "r²SCAN+rVV10 single point with band energies, 2 runs (16 atoms, 32 k-points): 7 s (bands at 17 k-points) and 12 s (bands at 39 k-points) on 16 vCPUs (Intel Xeon).", "r²SCAN+rVV10 single point with band energies (16 atoms, 32 k-points, bands at 15 k-points): 23 s on 4 vCPUs (Intel Xeon).", "r²SCAN+rVV10+SOC single point with band energies (16 atoms, 16 k-points, bands at 9 k-points): 13 s on 16 vCPUs (Intel Xeon).", "Together these used 19 vCPU-minutes."]}}